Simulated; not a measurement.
{"formula": "Ba3Y2O6", "space_group": "I4/mmm", "property": "point defect", "of": {"defect": "Zr on Y's site"}, "method": {"name": "r²SCAN supercell at one k-point, searched from several starting structures in PBEsol, corrected for its size, and set against HSE06's band edges", "program": "VASP 6.6.1, with our DFT code for the band edges and the permittivity, and pydefect 0.10.1 for the correction"}, "notes": ["Charges from +1 to −1 were calculated, in a supercell of 55 atoms whose images lie 9.8 Å apart. There, at one mean-value k-point, away from Γ, VASP relaxed eleven defect structures with PBEsol, and then, with r²SCAN, the best at each charge that the defect held. A relaxation stops, often at its first step in the second functional, once it is predicted to gain under 4 meV more in the first or 8 meV in the second, and that gain is counted. One that runs out of steps may have up to 50 meV left. The size correction (after Kumagai and Oba) uses a static permittivity of 21 to 59 by axis.", "The remaining notes are on the crystal's structure and ground state.", "The gap in r²SCAN is typically 20 to 30% too narrow, by our tests."], "caution": "Some of these results are doubtful; see the notes after them.", "values": {"host_band_gap_eV": 3.99, "stable_charges": [1, 0], "transition_levels": [{"charges": "+1/0", "above_valence_band_eV": 3.48, "below_conduction_band_eV": 0.51}], "formation_energy_with_fermi_level_at_valence_band_top_eV": {"+1": -3.31, "0": 0.17, "-1": 4.72}, "formation_energy_with_fermi_level_in_mid_gap_eV": -1.31, "growth_for_these_energies": {"favours_the_defect": "most", "chemical_potentials_from_elements_at_0_K_eV": {"Zr": -1.7, "Y": -1.6}, "in_equilibrium_with": ["the phases into which the crystal would decompose, in its place", "solid BaO from the Materials Project", "solid BaY₂O₄ from the Materials Project", "solid Ba₂O from our own calculations", "solid Ba₂ZrO₄ from the Materials Project"]}, "unpaired_electrons": {"+1": 0, "0": 1}, "capture_of_a_carrier": {"charge_before": 0, "captures": "hole", "zero_phonon_line_eV": 3.48, "relaxation_energy_eV": 0.8, "mean_phonon_energy_meV": 54, "huang_rhys_factor": null, "classical_barrier_to_nonradiative_capture_eV": 2.25, "emission_peak_if_radiative_eV": 2.68, "emission_width_at_300_K_eV": 0.55}}, "structure": {"cell": {"a": 4.374, "c": 21.475}, "sites": [["Ba", "2a", 0, 0, 0], ["Ba", "4e", 0, 0, 0.1828], ["Y", "4e", 0, 0, 0.3987], ["O", "4e", 0, 0, 0.3001], ["O", "8g", 0, 0.5, 0.0826]], "relaxed_in": "r²SCAN", "starting_structure": "a calculated one from the Materials Project"}, "ground_state": {"method": "r²SCAN", "program": "our DFT code", "energy_above_hull_meV_per_atom": 48, "magnetic_order": "none"}, "notes_on_the_results": {"notes": ["Aligned by the mean electrostatic potential, HSE06's valence-band top lies 0.74 eV below r²SCAN's, and its conduction-band bottom 0.34 eV above r²SCAN's, whose gap is 2.91 eV with the supercell's settings. Unless it is said below, a deep level stays put while those edges move, so its depth changes by that edge's shift.", "At a charge of +1, it has 5 O at 1.95 to 2.10 Å, where Y had 5 O at 2.12 to 2.22 Å. At a charge of 0, with one unpaired electron and 39% of the atoms' spin on one Y and one Zr, it has 5 O at 2.00 to 2.12 Å, where Y had 5 O at 2.12 to 2.22 Å.", "These energies put the crystal 48 meV per atom above its competing phases of other formulas, so it is taken as level with them, which narrows the chemical potentials' range or fixes them.", "At a charge of 0 the defect can capture a hole from the valence-band top, which frees 3.48 eV. The atoms then move, by 4.7 amu^½ Å in mass-weighted distance, and give 0.80 eV to phonons, so the emission peaks at 2.68 eV. Of that relaxation, 0.40 eV is the correction for the cell's size, mostly for the ions' polarisation beyond it. The motion and its forces are only those within the cell. By the forces that set off that motion, the phonons' mean energy is 54 meV, and so the Huang–Rhys factor is 15. That makes the band 0.49 eV wide at half its height in the cold, and 0.55 eV at 300 K. The two states' parabolas cross 2.2 eV up, which is the classical barrier to capture without light. Any error in HSE06's gap passes into these energies. Stiff modes rule the phonons' mean energy, and far softer ones the atoms' motion, so that Huang–Rhys factor can't be trusted. The hole is taken from its band's edge, though by this method it first traps itself in this crystal, by 0.44 eV, which would lower the zero-phonon line by as much. In our tests in GaN, this method's emission peaks were 0.15 to 0.9 eV too low.", "Where Zr has a partly filled d or f shell, its levels are less sure, since r²SCAN misplaces such a shell. At a charge of −1 the extra electrons spread widely from each of the search's usual starting structures that settled in PBEsol, whose conduction band lies too low. So four distorted starting structures were relaxed again at a k-point where that band lies 0.34 eV higher. The lowest structure that kept those electrons localised gave no such state back at the usual k-point, with its atoms held. A DX centre isn't ruled out.", "O₂ is taken as no richer than at 1000 K and 1 bar, and all else is at 0 K. With the Fermi level less than 3.31 eV above the valence-band top its energy is below zero, so it would form until it had pushed the Fermi level back.", "At a charge of −1, where it isn't stable, the last carriers may be the band's own, which only so small a cell holds near the defect. Only the nearest neighbours are listed, so longer bonds may be left out. HSE06 often makes so wide a gap too narrow, by a few tenths of an eV or, in the widest, by over 2 eV, so levels may lie further from one edge or both than is given, and one just inside the true gap may be missed. The edges' error also passes into the formation energies of charged states, and of those with a shallow or localised carrier.", "The remaining notes are on the crystal's structure and ground state.", "Learned potentials relaxed some other structures of this formula and put them higher, and DFT didn't calculate them, so one may still be lower."], "on_the_method": {"known_error": "Twenty donors' levels were 0.15 eV from measured ones on average, but the seven deeper than 0.1 eV were 0.4 off and the worst 1.4; formation energies were 0.5 eV off for Schottky and Frenkel pairs, nearly all in halides, and a like calculation of neutral oxygen vacancies was 0.8 eV off."}}, "run_times": {"this_property": ["Our DFT code, r²SCAN single point (11 atoms, 64 k-points): 3 s on 4 vCPUs (AMD EPYC 9R45).", "Our DFT code, HSE06 single point (11 atoms, 64 k-points): 11 min on 16 vCPUs (AMD EPYC).", "Our DFT code, r²SCAN single point with band energies (11 atoms, 147 k-points, bands at 4 k-points): 9 s on 4 vCPUs (AMD EPYC).", "Our DFT code, r²SCAN DFPT Γ-point phonons, permittivity and Born charges with their ground state (11 atoms, 72 k-points, further k-points of its own for the field's response): 20 s on 16 vCPUs (AMD EPYC).", "pydefect, finite-size charge corrections, 16 runs: 2 to 3 s each on 4 vCPUs (AMD EPYC), summing to 41 s.", "Its runs, timed or not, include those on the perfect crystal, and any on an element, but not those behind its hull of competing phases."]}}